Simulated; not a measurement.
{"formula": "Hf3GeO8", "space_group": "I-42m", "property": "point defect", "of": {"defect": "interstitial Ge"}, "method": {"name": "HSE06 supercell at one k-point, with the atoms held where r²SCAN left them after a search in PBEsol, and corrected for its size", "program": "VASP 6.6.1, with our DFT code for the band gap and the permittivities, and pydefect 0.10.1 for the correction", "known_error": "This sort of defect wasn't checked systematically, but donors' levels deeper than 0.1 eV were 0.3 eV from measured ones on average, and anion vacancies' 0.5 eV."}, "notes": ["Charges from +4 to −4 were calculated, in a supercell of 60 atoms whose images lie 9.5 Å apart. There, at one mean-value k-point, away from Γ, VASP relaxed 30 defect structures with PBEsol, and then, with r²SCAN, the best at each charge that the defect held. A relaxation stops, often at its first step in the second functional, once it is predicted to gain under 4 meV more in the first or 8 meV in the second, and that gain is counted. One that runs out of steps may have up to 50 meV left. The size correction (after Kumagai and Oba) uses a static permittivity of 15 to 26 by axis.", "Only its likeliest places were calculated, so a lower one may have been missed. Only the nearest neighbours are listed, so longer bonds may be left out.", "The remaining notes are on the crystal's structure and ground state.", "The gap in r²SCAN is typically 20 to 30% too narrow, by our tests."], "caution": "Some of these results are doubtful; see the notes after them.", "structure": {"cell": {"a": 4.984, "c": 10.442}, "sites": [["Hf", "2a", 0, 0, 0], ["Hf", "4d", 0, 0.5, 0.25], ["Ge", "2b", 0, 0, 0.5], ["O", "8i", 0.1966, 0.1966, 0.1599], ["O", "8i", 0.2148, 0.2148, 0.4113]], "relaxed_in": "r²SCAN", "starting_structure": "a calculated one from the Materials Project"}, "values": {"host_band_gap_eV": 6.38, "stable_charges": null, "transition_levels": [{"charges": "+4/+2", "above_valence_band_eV": 3.24, "below_conduction_band_eV": 3.15}, {"charges": "+2/0", "above_valence_band_eV": 3.74, "below_conduction_band_eV": 2.64}, {"charges": "0/-2", "above_valence_band_eV": 4.42, "below_conduction_band_eV": 1.96}, {"charges": "-2/-4", "above_valence_band_eV": null, "below_conduction_band_eV": null}]}, "ground_state": {"method": "r²SCAN", "program": "our DFT code", "energy_above_hull_meV_per_atom": 12, "magnetic_order": "none"}, "notes_on_the_results": {"notes": ["VASP then ran HSE06 on nine of the defect's structures and on the perfect cell, with the atoms held. Those are the states that were stable in r²SCAN or might become so, and the hybrid hasn't tested any other charge. The valence-band top is the perfect cell's highest level, moved by r²SCAN's step from its k-point to the true top, and the gap of 6.4 eV is HSE06's by our DFT code. These values leave out spin–orbit coupling, which narrows the ground state's gap by 0.04 eV.", "The study in r²SCAN has these doubts. At a charge of −4, but for the move of the conduction-band bottom to HSE06's, electrons are bound hardly more deeply than in the perfect crystal, if at all, and may lie on the host. So that charge isn't counted. Whether a charge more negative than −2 is stable isn't known, since that turns on an energy that this method can't give. The hybrid ran only on its structures, so a level beside a charge of −4 isn't settled here either.", "As the Fermi level rises through the gap, the defect's charge seems to go from +4 to +2, then 0, then −2, then −4. (+4/+2) lies 3.24 eV above the valence-band top and 3.15 eV below the conduction-band bottom. It takes more than one electron at once (negative U), and there the charge +3 lies 0.87 eV higher. (+2/0) lies 3.74 eV above the valence-band top and 2.64 eV below the conduction-band bottom. It takes more than one electron at once (negative U), and there the charge +1 lies 0.90 eV higher. (0/−2) lies 4.42 eV above the valence-band top and 1.96 eV below the conduction-band bottom. It takes more than one electron at once (negative U), and there the charge −1 lies 0.16 eV higher. (−2/−4) isn't settled, and came out 5.20 eV above the valence-band top and 1.19 eV below the conduction-band bottom. It takes more than one electron at once (negative U), and there the charge −3 lies 0.53 eV higher.", "Counting from the valence-band top, the study from r²SCAN's energies, in the same gap, has (+4/+2) at 3.24 eV; (+2/0) at 3.65 eV; (0/−2) at 4.36 eV; (−2/−4) at 5.21 eV. Not all of that study's levels are settled.", "At a charge of +2, it has 5 O at 1.89 to 2.07 Å and 1 Ge at 2.24 Å, and one O atom has moved 1.0 Å away from it. At a charge of 0, it has 3 O at 1.92 to 2.07 Å and 1 Ge at 2.22 Å, and one O atom has moved 1.0 Å away from it. At a charge of +4, it has 6 O at 1.84 to 1.98 Å, and one Hf atom has moved 1.2 Å away from it. At a charge of −2, it has 1 O at 1.90 Å and 1 Ge at 2.21 Å, and 2 O atoms have moved 1.0 to 1.1 Å away from it. At a charge of −4, it has 1 O at 1.90 Å and 1 Ge at 2.23 Å, and 2 O atoms have moved 0.9 to 1.1 Å away from it.", "At a charge of +3 and 0 at least one starting structure didn't settle, or rearranged the whole cell, and is left out.", "HSE06 often makes so wide a gap too narrow, by a few tenths of an eV or, in the widest, by over 2 eV, so levels may lie further from one edge or both than is given, and one just inside the true gap may be missed."]}, "run_times": {"this_property": ["Our DFT code, HSE06 single point with band energies (12 atoms, 75 k-points, bands at 6 k-points): 70 s on 16 vCPUs (AMD EPYC).", "Our DFT code, r²SCAN single point with band energies (12 atoms, 147 k-points, bands at 4 k-points): 12 s on 4 vCPUs (Intel Xeon Platinum 8259CL).", "Our DFT code, r²SCAN DFPT Γ-point phonons, permittivity and Born charges with their ground state (12 atoms, 75 k-points, further k-points of its own for the field's response): 65 s on 4 vCPUs (Intel Xeon 6975P-C).", "pydefect, finite-size charge corrections, 43 runs: 2 to 4 s each on 4 vCPUs, summing to 1.7 min.", "Its runs, timed or not, include those on the perfect crystal, and the semilocal search for the defect's structures."]}}